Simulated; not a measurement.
{"formula": "HgCd3Te4", "space_group": "I-42m", "property": "point defect", "of": {"defect": "Hg on Cd's site", "site": ["Cd", "2b", 0, 0, 0.5]}, "method": {"name": "DD-RSH-CAM supercell at one k-point, with the atoms held where r²SCAN+rVV10 left them after a search in PBEsol, and corrected for its size", "program": "VASP 6.6.1, with our DFT code for the band gap and the permittivities, and pydefect 0.10.1 for the correction", "known_error": "This sort of defect wasn't checked systematically, but donors' levels deeper than 0.1 eV were 0.4 eV from measured ones on average, and anion vacancies' 0.2 eV."}, "notes": ["An electron that might trap itself beside it wasn't sought. Only the nearest neighbours are listed, so longer bonds may be left out.", "The remaining notes are on the crystal's structure and ground state.", "Without spin–orbit coupling, a narrow gap in r²SCAN+rVV10 of a compound of Sb, Te, Hg or Tl can be too wide as well as too narrow.", "With spin–orbit coupling a gap in r²SCAN+rVV10 is usually too narrow, so it needn't be nearer the real one than the gap without."], "caution": "Some of these results are doubtful; see the notes after them.", "values": {"host_band_gap_eV": 1.47, "stable_charges": [0], "transition_levels": []}, "structure": {"cell": {"a": 6.518, "c": 13.042}, "sites": [["Hg", "2a", 0, 0, 0], ["Cd", "2b", 0, 0, 0.5], ["Cd", "4d", 0, 0.5, 0.25], ["Te", "8i", 0.2494, 0.2494, 0.3747]], "relaxed_in": "r²SCAN+rVV10", "starting_structure": "a calculated one from the Alexandria database"}, "ground_state": {"method": "r²SCAN+rVV10", "program": "our DFT code", "energy_above_hull_meV_per_atom": 3, "magnetic_order": "none"}, "notes_on_the_results": {"notes": ["Charges from +2 to −2 were calculated, in a supercell of 48 atoms whose images lie 12.2 Å apart. There, at one mean-value k-point, away from Γ, VASP relaxed 15 defect structures with PBEsol, and then, with r²SCAN+rVV10, the best at each charge that the defect held. A relaxation stops, often at its first step in the second functional, once it is predicted to gain under 4 meV more in the first or 8 meV in the second, and that gain is counted. One that runs out of steps may have up to 50 meV left. The size correction (after Kumagai and Oba) uses a static permittivity of 12.9. Of two sites it is on the one that is lowest at a charge of 0, by 0.00 eV in PBEsol. Its other charges were started only there, and on another site its levels may differ.", "VASP then ran DD-RSH-CAM on three of the defect's structures and on the perfect cell, with the atoms held. Those are the states that were stable in r²SCAN or might become so, and the hybrid hasn't tested any other charge. The valence-band top is the perfect cell's highest level, moved by r²SCAN's step from its k-point to the true top, and the gap of 1.5 eV is DD-RSH-CAM's by our DFT code. These values leave out spin–orbit coupling, which narrows the ground state's gap by 0.25 eV. DD-RSH-CAM's share of exact exchange falls from 100% at short range to 12% at long range, which is the inverse of the crystal's electronic permittivity, and is half way between at 0.4 Å.", "The defect is neutral at every Fermi level, with no level found in the gap. No positive state was found to be stable in the gap (though the crossing (+1/0) lies only 0.22 eV inside the valence band). No negative state was found to be stable in the gap.", "Counting from the valence-band top, the study from r²SCAN+rVV10's energies, in HSE06's gap of 1.1 eV, has no level in the gap.", "At a charge of 0, it has 4 Te at 2.83 Å, where Cd had 4 Te at 2.82 Å.", "Another form of this crystal is 1 meV per atom lower, so this one may be unstable to a distortion that this supercell can't hold."]}, "run_times": {"this_property": ["Our DFT code, r²SCAN DFPT permittivity and Born charges with their ground state (8 atoms, 147 k-points, further k-points of its own for the field's response): 2.8 min on 4 vCPUs (Intel Xeon 6975P-C).", "Our DFT code, RPA@r²SCAN dielectric matrix at one q-point with its ground state (8 atoms, 4 k-points, 1,156 empty bands, 150 eV screening cutoff): 22 s on 16 vCPUs (AMD EPYC).", "Our DFT code, DD-RSH-CAM single point (8 atoms, 75 k-points): 54 s on 16 vCPUs (AMD EPYC).", "Our DFT code, r²SCAN single point, 2 runs (8 atoms): 5 s (32 k-points) and 15 s (147 k-points) on 4 vCPUs (Intel Xeon 6975P-C).", "Our DFT code, r²SCAN single point with band energies, 3 runs (8 atoms, 75 k-points): from 7 s (bands at 4 k-points) to 22 s (bands at 61 k-points) on 4 vCPUs (AMD EPYC), summing to 49 s.", "Our DFT code, HSE06 single point (8 atoms, 75 k-points): 80 s on 16 vCPUs (Intel Xeon).", "Our DFT code, r²SCAN DFPT Γ-point phonons, permittivity and Born charges with their ground state (8 atoms, 147 k-points, further k-points of its own for the field's response): 69 s on 16 vCPUs (AMD EPYC).", "pydefect, finite-size charge corrections, 16 runs: 2 to 3 s each on 4 vCPUs, summing to 33 s.", "Its runs, timed or not, include those on the perfect crystal, and the semilocal search for the defect's structures."]}}